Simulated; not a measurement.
{"formula": "KCrF3", "space_group": "C2/m", "property": "surface energy and band edges", "of": {"face": "(1 1 0)", "termination": "half a plane of F, with half a plane of Cr at 0.90 Å, half a plane of F at 1.80 Å and K at 2.11 Å beneath it as cut"}, "method": {"name": "r²SCAN+U (U = 1 eV on Cr) on a slab", "program": "dft"}, "notes": ["The cut isn't flat, but goes round some atoms.", "The cut breaks 26.4 K–F (2.75 to 3.32 Å) and 9.9 Cr–F (2.01 to 2.36 Å) bonds per nm², for the two new faces together.", "The slab is bare and stoichiometric. A learned potential (PET-OMat) chose its cut and starting positions, from which r²SCAN+U relaxed it.", "The remaining notes are on the crystal's structure and ground state.", "In our tests on five chlorides and bromides, the gap in r²SCAN with a U was up to 1.5 eV too narrow. We have tested no fluoride, whose gap may be several eV too narrow.", "r²SCAN+U can choose the wrong magnetic order, or give one to a crystal that really has none."], "caution": "Some of these results are doubtful; see the notes after them.", "structure": {"cell": {"a": 7.893, "b": 8.657, "c": 5.813, "beta": 132.88}, "sites": [["K", "4g", 0, 0.2477, 0], ["Cr", "2c", 0, 0, 0.5], ["Cr", "2d", 0, 0.5, 0.5], ["F", "4h", 0, 0.2278, 0.5], ["F", "4i", 0.2071, 0, 0.4138], ["F", "4i", 0.3127, 0, 0.0447]], "relaxed_in": "r²SCAN+U (U = 1 eV on Cr)", "starting_structure": "a measured one from the Crystallography Open Database", "slab": {"atoms": 60, "thickness_A": 14.4, "surface_cell": {"a": 6.07, "b": 9.97, "gamma": 90.5}}}, "values": {"surface_energy_J_per_m2": null, "ionisation_energy_eV": null, "electron_affinity_eV": null}, "ground_state": {"method": "r²SCAN+U", "program": "dft", "energy_above_hull_meV_per_atom": 43, "magnetic_order": "antiferromagnetic"}, "notes_on_the_results": {"notes": ["More than 3.5 Å below the face, neighbouring atoms move 0.8 Å against each other as the slab relaxes, so it may no longer be a piece of this crystal. So its figures are unreliable, and none is given as a value.", "In the slab, the orbitals that have a U started from the crystal's own filling. The free atoms were slightly shaken. Some or all of the outer Cr ions ended in another filling than the crystal's. The outer ions' other fillings weren't searched, and one may lie lower.", "The remaining notes are on the crystal's structure and ground state.", "The lowest calculated mixture of competing phases rests on the fitted energy of Cr, with which that metal's compounds are usually off by 0.1 eV for each of its atoms, and seldom by over 0.3. Alloys and other metal-rich compounds of Cr are left out in r²SCAN+U, and one of them might lower the mixture."], "on_the_method": {"known_error": "None applies, since it gives no value."}}, "run_times": {"this_property": ["The learned potential PET-OMat, first guess at the structure, which DFT may not use (20 atoms): 9 s on 4 vCPUs (Intel Xeon).", "The learned potential PET-OMat, screening and relaxations of candidate slabs, 4 runs: from 57 s (at most 96 atoms, 1 face) to 5.6 min (at most 200 atoms, 1 face) on 16 vCPUs (Intel Xeon), summing to 12 min.", "r²SCAN+U relaxation in a fixed cell, 11 runs (spin-polarised): from 24 s (20 atoms, 48 k-points, 5 steps) to 4.8 min (60 atoms, 6 k-points, cell with vacuum, 7 steps) on 16 vCPUs, summing to 22 min.", "r²SCAN+U single point, 15 runs (spin-polarised): from 9 s (20 atoms, 54 k-points) to 4.8 min (100 atoms, 16 k-points, cell with vacuum) on 16 vCPUs (AMD EPYC), summing to 18 min.", "r²SCAN+U single point with band energies, 3 runs (bands at 20 k-points, spin-polarised, cell with vacuum): from 2.1 min (60 atoms, 12 k-points) to 7.1 min (100 atoms, 16 k-points) on 16 vCPUs (AMD EPYC), summing to 15 min.", "r²SCAN+U single point with band energies (20 atoms, 30 k-points, bands at 1 k-point, spin-polarised): 15 s on 4 vCPUs (Intel Xeon).", "HSE06 single point with band energies (20 atoms, 30 k-points, bands at 2 k-points, spin-polarised): 26 s on 16 vCPUs (AMD EPYC).", "HSE06 single point (40 atoms, 4 k-points, spin-polarised, cell with vacuum): 22 min on 16 vCPUs (AMD EPYC).", "HSE06 single point (60 atoms, 6 k-points, spin-polarised, cell with vacuum): 65 min on 32 vCPUs (Intel Xeon).", "HSE06 single point, unfinished (60 atoms, 4 k-points, spin-polarised, cell with vacuum): 20 h on 16 vCPUs (AMD EPYC).", "Together these used 379 vCPU-hours.", "These runs were for 4 cuts of its faces together."]}}